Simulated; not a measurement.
{"material": "amorphous Ta₄₈Ti₃₁Ni₂₁", "nominal_atomic_percent": {"Ni": 21.0, "Ta": 48.0, "Ti": 31.0}, "how_its_cells_were_made": "The learned potential PET-MAD-S 1.6 cooled 6 melts of about 100 atoms (starting temperature 2200 to 2300 K) at 17 to 55 K/ps, with its pressure corrected to DFT's, to 45% of their starting temperature, and then to 300 K in a few ps. VASP, in r²SCAN at one k-point, without spin, then relaxed each glass's atoms and volume at 0 K. So fast a quench leaves more disorder than a real glass has, and the composition may really crystallise or unmix.", "cell": "Number 3 of 6. One cell's values scatter about the glass's.", "atoms_in_the_cell": {"Ni": 21, "Ta": 48, "Ti": 31}, "structure": {"method": "A learned potential's quench, relaxed in r²SCAN by VASP.", "cubic_cell_side_angstrom": 11.786, "positions_angstrom": {"Ni": [[0.53, 7.81, 11.02], [5.8, 5.2, 7.23], [4.09, 1.95, 1.7], [2.39, 6.74, 4.73], [0.9, 10.55, 3.29], [9.79, 0.9, 5.02], [3.65, 3.25, 3.92], [8.77, 0.69, 7.4], [6.82, 1.93, 1.48], [7.63, 3.13, 10.71], [7.02, 3.68, 5.9], [9.91, 8.09, 11.49], [3.64, 10.63, 9.23], [4.53, 1.19, 4.73], [5.87, 11.56, 9.71], [8.14, 5.77, 6.55], [1.68, 11.46, 10.26], [10.15, 5.41, 8.15], [9.49, 10.34, 8.25], [2.97, 10.81, 2.06], [8.58, 6.83, 9.76]], "Ta": [[6.12, 2.88, 3.61], [8.55, 0.33, 10.02], [8.16, 9.3, 9.94], [8.94, 7.81, 4.61], [3.79, 1.7, 9.24], [6.29, 6.57, 2.47], [3.84, 6.67, 6.98], [7.37, 9.32, 2.85], [11.48, 9.48, 7.18], [11.73, 2.72, 4.63], [9.47, 10.52, 0.63], [8.98, 10.39, 5.67], [1.8, 3.57, 2.24], [0.8, 6.58, 7.06], [9.21, 3.03, 6.62], [3.98, 11.31, 11.66], [4.77, 2.99, 6.56], [7.32, 8.05, 0.29], [3.19, 10.92, 4.85], [11.12, 0.75, 11.07], [11.74, 3.32, 0.09], [11.52, 8.28, 1.63], [2.0, 1.39, 0.36], [11.27, 1.21, 2.3], [6.08, 10.43, 5.11], [2.82, 3.98, 11.14], [4.69, 0.19, 7.14], [1.12, 2.24, 9.42], [10.19, 10.23, 3.24], [8.02, 4.31, 1.64], [4.65, 6.54, 11.72], [3.35, 6.21, 2.39], [4.53, 8.22, 4.36], [10.45, 5.4, 5.39], [6.13, 7.01, 9.02], [10.01, 2.87, 9.48], [2.18, 1.79, 6.4], [1.87, 8.65, 8.81], [0.27, 11.59, 5.31], [4.83, 8.95, 1.59], [5.27, 11.7, 2.65], [9.84, 5.31, 11.29], [2.11, 8.86, 6.0], [6.76, 1.99, 8.44], [5.13, 9.07, 10.45], [2.69, 4.3, 8.1], [0.08, 3.69, 7.25], [6.78, 10.96, 0.4]], "Ti": [[7.91, 5.2, 4.23], [8.13, 0.27, 2.94], [11.34, 10.17, 9.99], [11.14, 0.78, 7.8], [9.1, 1.97, 0.58], [0.54, 6.04, 3.37], [5.59, 1.9, 11.26], [2.13, 1.07, 3.36], [0.47, 5.08, 9.72], [4.59, 9.23, 7.38], [2.12, 8.64, 2.91], [7.02, 5.35, 11.29], [5.11, 4.3, 9.52], [2.59, 8.64, 11.78], [2.12, 4.46, 5.32], [7.03, 10.61, 7.73], [4.94, 4.15, 1.43], [10.91, 7.55, 9.25], [2.96, 6.52, 9.77], [4.92, 5.35, 4.7], [0.7, 10.68, 0.89], [10.64, 4.26, 2.46], [1.87, 11.23, 7.73], [8.94, 2.69, 3.73], [7.1, 1.1, 5.59], [11.57, 8.3, 4.64], [7.86, 4.68, 8.69], [9.28, 6.84, 2.12], [1.1, 5.91, 0.6], [6.59, 7.69, 6.01], [9.12, 7.8, 7.33]]}}, "density": {"method": "The volume that VASP's r²SCAN gave after the learned potential's quench.", "known_error": "Against 31 measured amorphous metals it was 3% high on average, and its root-mean-square error in a change was 9%.", "g_per_cm3": 11.6}, "resistivity": {"method": "Calculated by the Kubo–Greenwood formula, in r²SCAN without spin, by our plane-wave PAW DFT code, at 500 eV on a shifted 3×3×3 mesh. The formula's delta function is broadened to a half-width of 0.1 eV at 1/e of its height. The conductivity is averaged over the axes. The structure is VASP's relaxed one, with no thermal motion, so the temperature enters only by the Fermi function. Spin–orbit coupling, localisation beyond the cell, and a real sample's impurities, voids and surfaces are left out.", "known_error": "It narrowly missed our bar on 93 measured amorphous metals with under 40% of Mn, Fe and Co. It was about 10% low on average, and the root-mean-square error of the logarithm was 26% (32% among films), against 53% for one constant. By a split made afterwards, the 71 that are based on transition metals give 21% against 28%, with 83% of clearly different pairs in the right order, where our bar is 85%. All ten that measure over 300 µΩ cm came out at 0.4 to 0.7 of that. Only one of the 93 held nitrogen, and none was a boride or phosphide of an early transition metal.", "at_300_k_microohm_cm": 152.0, "at_other_broadenings_microohm_cm": {"0.05 eV": 161.0, "0.2 eV": 152.0, "0.4 eV": 148.0}, "notes_on_the_results": {"cautions": ["Among the checked alloys that were calculated at 100 to 200 µΩ cm, one constant did as well as this method (22%), so a small difference from another such alloy may not be real."]}}, "density_of_states": {"method": "Our sums over the same levels, in r²SCAN without spin, by our plane-wave PAW DFT code, each broadened by exp(−x²/s²) with s = 0.15 eV, and counting both spins.", "known_error": "It wasn't checked against measurements. A measured Sommerfeld coefficient is larger than the bare one, by the electrons' coupling to vibrations and spins.", "at_the_fermi_level_per_ev_and_atom": 0.93}, "run_times": ["r²SCAN ground state and Kubo–Greenwood sums in our DFT code (100 atoms): 360 s on 16 vCPUs (AMD EPYC)."]}